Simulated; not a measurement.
{"formula": "BaAl4Se7", "space_group": "Pc", "property": "relaxed structure and ground state", "method": {"name": "AM05", "program": "VASP 6.6.1", "in_general": "The crystal is relaxed with density functional theory in VASP, a plane-wave PAW code, using AM05, a GGA functional, with spin. DFT starts from a learned potential's guess (PET-MAD or PET-OMat) where that lies near the starting structure, and from the starting structure too where the guess goes far. A few collinear magnetic orders are tried wherever a moment survives, and the relaxation keeps the starting symmetry unless such an order lowers it. All this is at 0 K, for perfectly ordered crystals, without zero-point energy, spin–orbit coupling, a Hubbard U or long-range dispersion forces. VASP gives the energies, forces and stresses, and our own optimiser moves the atoms and the cell, with the stress corrected for the finite cutoff."}, "structure": {"cell": {"a": 7.662, "b": 6.565, "c": 14.8, "beta": 121.06}, "sites": [["Ba", "2a", 0, 0.1465, 0], ["Al", "2a", 0.0781, 0.3542, 0.3233], ["Al", "2a", 0.3342, 0.125, 0.8266], ["Al", "2a", 0.5574, 0.346, 0.3051], ["Al", "2a", 0.5689, 0.4759, 0.0437], ["Se", "2a", 0.0082, 0.0058, 0.2791], ["Se", "2a", 0.2425, 0.4141, 0.5061], ["Se", "2a", 0.2415, 0.4672, 0.7427], ["Se", "2a", 0.461, 0.0221, 0.2245], ["Se", "2a", 0.5751, 0.124, 0.01], ["Se", "2a", 0.7477, 0.4723, 0.7385], ["Se", "2a", 0.7818, 0.3615, 0.4902]], "relaxed_in": "AM05", "starting_structure": "a measured one from the Crystallography Open Database", "before_relaxation": {"space_group": "Pc", "cell": {"a": 7.556, "b": 6.452, "c": 14.574, "beta": 121.23}, "sites": [["Ba", "2a", 0, 0.1407, 0], ["Al", "2a", 0.0733, 0.3463, 0.3164], ["Al", "2a", 0.3305, 0.1349, 0.8208], ["Al", "2a", 0.5577, 0.3379, 0.304], ["Al", "2a", 0.5623, 0.4901, 0.0431], ["Se", "2a", 0.0007, 0.0005, 0.2641], ["Se", "2a", 0.236, 0.3924, 0.5004], ["Se", "2a", 0.2373, 0.4784, 0.7371], ["Se", "2a", 0.472, 0.0114, 0.2268], ["Se", "2a", 0.5533, 0.1367, 0.0043], ["Se", "2a", 0.7458, 0.474, 0.7389], ["Se", "2a", 0.775, 0.353, 0.4914]]}}, "values": {"volume_Å3_per_atom": 26.57, "density_g_per_cm3": 4.16, "formation_energy_eV_per_atom": -1.05, "band_gap_eV": 2.57, "least_direct_gap_eV": 2.58, "magnetic_order": "none"}, "measured": ["Measured at 93 K: a = 7.556 Å, b = 6.452 Å, c = 14.574 Å and β = 121.23° (Mei et al., Dalton Transactions, 2011; COD 7015593). The relaxed volume is 5.0% larger. In the measured cell, the relaxed fractional coordinates put every atom within 0.16 Å of its measured place."], "notes_on_the_results": {"notes": ["Relaxed BaAl₄Se₇: space group Pc, 24 atoms in the primitive cell, 26.57 Å³ per atom, 4.16 g/cm³", "Neighbours: Ba has 11 Se at 3.34 to 4.20 Å [1 more Se at 4.33 Å]. Al1, Al2, Al3 and Al4 have 4 Se at 2.35 to 2.50 Å [AlSe₄ tetrahedron, angles 97 to 127°]. Se1, Se2 and Se4 have 2 Al at 2.35 to 2.38 Å (100 to 102° apart) and 2 Ba (1 at 3.41 to 3.47 and 1 at 4.10 to 4.20 Å). Se3 and Se6 have 3 Al at 2.43 to 2.50 Å and 1 Ba at 3.95 to 3.99 Å. Se5 has 2 Al at 2.37 Å (99° apart) and 1 Ba at 3.34 Å. Se7 has 2 Al at 2.37 and 2.40 Å (101° apart) and 2 Ba at 3.61 and 3.70 Å. The shortest Al–Al distance is 3.59 Å.", "Formation energy: −1.050 eV per atom, from bcc Ba (space group Im-3m), fcc Al (space group Fm-3m) and trigonal Se (space group P3_121).", "Magnetism: no moments survive from a start with parallel spins.", "Band gap (AM05): 2.57 eV, indirect, from Γ to the zone-boundary point k = (0, 0.5, 0). The least direct gap is 2.58 eV, at Γ. Here k is in the reciprocal axes of the conventional cell."]}, "run_times": {"this_calculation": ["The learned potential PET-MAD, first guess at the structure, which DFT may not use (24 atoms): 9 s on 4 vCPUs (AMD EPYC).", "VASP, AM05 single point, 2 runs (24 atoms): 50 s (8 k-points, spin-polarised, light settings) and 1.9 min (36 k-points) on 32 vCPUs (AMD EPYC).", "The learned potential PET-OMat, finite-difference Hessian to precondition DFT's relaxation (24 atoms): 10 s on 4 vCPUs (Intel Xeon).", "VASP, AM05 relaxation (24 atoms, 8 k-points, 4 steps): 3.0 min on 32 vCPUs (AMD EPYC).", "VASP, AM05 single point with band energies (24 atoms, 18 k-points, bands at 103 k-points): 5.2 min on 32 vCPUs (AMD EPYC).", "Together these used 5.8 vCPU-hours."]}}